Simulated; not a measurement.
{"formula": "RbInSb", "space_group": "C2/m", "property": "Bader charges", "method": {"name": "r²SCAN+rVV10, with Bader's analysis of the density", "program": "our DFT code", "known_error": "In our tests on over 100 crystals, our DFT code's and VASP's mean charges of an element differed by 0.01 e in the median, and by about 0.3 e at most, in perchlorates, where our DFT code's match a calculation with all the electrons."}, "notes": ["A Bader charge is not an oxidation state: in a salt it's usually smaller, and in an alloy it also counts how the atoms share the space.", "Our own script averages the atoms' charges, and gives any maximum of the density on a bond between two like atoms of a non-metal or metalloid to those atoms.", "The values leave out spin–orbit coupling."], "caution": "The crystal's structure or ground state is in some doubt; see the notes after the results.", "values": {"mean_charges_e": {"Rb": 0.74, "In": 0.22, "Sb": -0.96}, "mean_basin_volumes_Å3": {"Rb": 29.0, "In": 30.2, "Sb": 45.5}}, "structure": {"cell": {"a": 12.128, "b": 4.599, "c": 8.803, "beta": 121.42}, "sites": [["Rb", "4i", 0.0616, 0, 0.3499], ["In", "4i", 0.3625, 0, 0.9554], ["Sb", "4i", 0.2976, 0, 0.2369]], "relaxed_in": "r²SCAN+rVV10", "starting_structure": "a calculated one from the Open Quantum Materials Database"}, "ground_state": {"method": "r²SCAN+rVV10", "program": "our DFT code", "energy_above_hull_meV_per_atom": 0, "magnetic_order": "none"}, "notes_on_the_results": {"notes": ["The remaining notes are on the crystal's structure and ground state.", "In r²SCAN+rVV10, a gap as narrow as this crystal's is often half the real one, or less."]}, "run_times": {"this_property": ["Our DFT code, r²SCAN+rVV10 single point with Bader charges (6 atoms, 192 k-points): 25 s on 4 vCPUs (Intel Xeon)."]}}